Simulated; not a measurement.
{"formula": "K2NaP", "space_group": "P6_3/mmc", "property": "effective masses", "method": {"name": "r²SCAN+rVV10 without spin–orbit coupling or phonons, as the bare bands' conductivity masses, averaged over each edge's carriers at 300 K", "program": "The DFT code and BoltzTraP2 26.3.1", "known_error": "In our tests against HSE06 with spin–orbit coupling, r²SCAN's mean masses were 8% off for the electrons of 12 semiconductors and 13% off for the holes of nine, which were mostly too light."}, "notes": ["A carrier's mass is the harmonic mean over directions.", "The distance to the next band is the least at one k-point, among the states within 0.1 eV of the edge."], "caution": "The crystal's structure or ground state is in some doubt; see the notes after the results.", "structure": {"cell": {"a": 5.183, "c": 10.233}, "sites": [["K", "4f", "1/3", "2/3", 0.5853], ["Na", "2b", 0, 0, 0.25], ["P", "2c", "1/3", "2/3", 0.25]], "relaxed_in": "r²SCAN+rVV10", "starting_structure": "a calculated one, made by putting other elements into a structure from the Materials Project or the Crystallography Open Database and relaxing it with the learned potential PET-OMat"}, "values": {"electron_mass_mₑ": 0.2, "electron_masses_by_direction_mₑ": {"in the ab plane": 0.19, "along c": 0.21}, "electron_density_of_states_mass_mₑ": 0.19, "effective_density_of_conduction_states_at_300_K_per_cm3": 2e+18, "conduction_bottom_at": "Γ", "distance_to_the_next_conduction_band_eV": 2.15, "hole_mass_mₑ": 2.8, "hole_masses_by_direction_mₑ": {"in the ab plane": 2.5, "along c": 3.9}, "hole_density_of_states_mass_mₑ": 4.5, "effective_density_of_valence_states_at_300_K_per_cm3": 2.4e+20, "valence_top_at": "Γ", "distance_to_the_next_valence_band_eV": 0.0}, "ground_state": {"method": "r²SCAN+rVV10", "program": "dft", "energy_above_hull_meV_per_atom": 0, "magnetic_order": "none"}, "notes_on_the_results": {"notes": ["Two bands meet at the valence top, to within 5 meV.", "The remaining notes are on the crystal's structure and ground state.", "At its size, the gap in r²SCAN+rVV10 is typically 20 to 40% too narrow, by our tests, and can be under half the real one."]}, "run_times": {"this_property": ["r²SCAN+rVV10 single point with band energies, 2 runs (8 atoms, 108 k-points): 8 s (bands at 23 k-points) and 13 s (bands at 30 k-points) on 4 vCPUs (Intel Xeon).", "r²SCAN+rVV10 single point with band energies, 4 runs (8 atoms, 108 k-points): from 5 s (bands at 152 k-points) to 9 s (bands at 320 k-points) on 16 vCPUs, summing to 29 s.", "BoltzTraP2, band interpolation and Boltzmann transport (8 atoms, 6 bands, 324 irreducible k-points): 13 s on 4 vCPUs (Intel Xeon).", "Together these used 10 vCPU-minutes."]}}